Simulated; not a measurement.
{"material": "HfSi₂ on AlN(0001)", "family": "contacts to nitride semiconductors", "design": {"semiconductor": "AlN", "face": "(0001)", "contact": "HfSi2"}, "name": "HfSi₂ on AlN(0001)", "semiconductor": "AlN", "semiconductor_face": "(0001)", "contact": "HfSi2", "contact_structure": "C49", "contact_space_group": "Cmcm", "spin": "none, so any magnetic order is left out", "terminating_element": null, "segregated_element": null, "method": "Periodic cells of alternating semiconductor and contact, each with two interfaces and its own orientation of the contact, which takes the strain. The learned potential PET-MAD chose each cell's endings and arrangement. Our DFT code then relaxed all but the semiconductor's middle in r²SCAN (PAW, 480 eV). A barrier joins r²SCAN's Fermi level to the bulk's HSE06 band edges through the electrostatic potential in that middle, with spin–orbit coupling in the valence edge. It is the named face's, and the interface energy is the mean of that face's and the opposite one's. The interface energy is against the bulk semiconductor and the strained contact, whose strain energy is the learned potential's, at the chemical potentials given, which are in the middle of any range that is left free, and against the pure element for any added atoms. That with no reservoir has each cell at the potentials that favour it least, of those that the two crystals allow. A relaxation has settled once its forces are under 0.12 eV/Å and the next step promises under 0.03 eV, or once they are under 0.35 eV/Å and two steps have gained under 0.03 eV.", "check_against_measurements": {"summary": "This method failed its comparison with measurements on such contacts. Against published electron barriers of 13 contacts on GaN and AlN, it was 1.16 eV off (root mean square), though studies of n-type and p-type layers differ by more than that among themselves. Within one study, the difference between two contacts was 1.00 eV off, which is worse than the 0.42 eV of predicting none. AlGaN₂, BN, most compounds and interface energies are unchecked. That comparison came before the search was made to favour stoichiometric faces, and a rerun of most of its cases was still worse than predicting none. The calculated gaps of GaN and AlN are 3.15 and 5.61 eV, against a measured 3.43 (Liu et al., MRS Proceedings) and 6.02 (Physical Review B 82, 075208, 2010). So these values are this method's, and aren't known to be a real contact's.", "properties": {}}, "notes": ["with one cell, the barrier is that of the arrangement found, and another search could give a different one", "on this polar face the barrier is rough, as the potential's slope in the semiconductor's middle is followed in a straight line to the face", "every interface is clean and at 0 K; the search lets the outer 3 to 4 Å of each crystal mix, which for a reactive metal can take up most or all of the contact, as that may be only 11 Å thick", "the search is short and can miss the lowest arrangement, and the barriers have no image lowering or band bending", "the k-mesh is shifted to leave out the zone's centre, so states at a band's very edge aren't sampled; a negative barrier means that the Fermi level lies in the band, and its size is rough", "VASP supplied the band edges' small steps from the k-mesh to the true extrema, and the spin–orbit shift", "in choosing the cells, any more or less N than a stoichiometric face has was priced at whichever end of the semiconductor's range of chemical potentials favours it least", "the search could add or remove outer atoms, so the element that meets the contact needn't be the one that usually ends this face"], "electron_barrier_eV": 2.89, "hole_barrier_eV": 2.72, "hse06_band_gap_eV": 5.61, "interface_energy_J_per_m2": 1.89, "interface_energy_with_no_reservoir_J_per_m2": 1.89, "values_are": "means over the cells", "cells_without_a_result": 0, "barrier_standard_error_eV": 0.27, "barrier_standard_error_is": "from the 0.27 eV by which such a contact's cells usually scatter", "chemical_potentials_against_the_elements_eV": {"Al": -1.63, "N": -1.63, "Hf": -0.84, "Si": -0.42}, "cells": [{"contact_face": "(010)", "contact_strains_percent": [4.3, 0.3], "area_angstrom2": 41.8, "formula": "Al45Hf12N45Si24", "electron_barrier_eV": 2.89, "hole_barrier_eV": 2.72, "interface_energy_J_per_m2": 1.89, "rough_electron_barrier_at_the_opposite_face_eV": 2.13, "k_mesh": [6, 4, 1], "largest_force_eV_per_angstrom": 0.084, "relaxation_settled": true, "thickest_mixed_layer_angstrom": 0.0, "contact_atoms": 36, "contact_atoms_over_3.6_angstrom_from_the_semiconductors": 24, "structure_from_the_learned_potential": {"lattice_angstrom": [[0.0, 5.38, 0.0], [-7.765, -2.69, 0.0], [-2.643, -0.571, 37.277]], "species": ["Hf", "Hf", "Hf", "Si", "Si", "Si", "Si", "Si", "Si", "Hf", "Hf", "Hf", "N", "N", "N", "N", "N", "Al", "Al", "Al", "Al", "Al", "N", "N", "N", "N", "N", "Al", "Al", "Al", "Al", "Al", "N", "N", "N", "N", "N", "Al", "Al", "Al", "Al", "Al", "N", "N", "N", "N", "N", "Al", "Al", "Al", "Al", "Al", "N", "N", "N", "N", "N", "Al", "Al", "Al", "Al", "Al", "N", "N", "N", "N", "N", "Al", "Al", "Al", "Al", "Al", "N", "N", "N", "N", "N", "Al", "Al", "Al", "Al", "Al", "N", "N", "N", "N", "N", "Al", "Al", "Al", "Al", "Al", "N", "N", "N", "N", "N", "Al", "Al", "Al", "Al", "Al", "Si", "Si", "Si", "Si", "Si", "Si", "Hf", "Hf", "Hf", "Si", "Si", "Si", "Si", "Si", "Si", "Hf", "Hf", "Hf", "Si", "Si", "Si", "Si", "Si", "Si"], "cartesian_positions_angstrom": [[-0.209, 4.854, -15.267], [-2.814, 2.142, -15.265], [-5.396, -0.472, -15.254], [-0.208, 2.128, -14.526], [-2.813, -0.523, -14.532], [-5.396, 2.229, -14.49], [-6.716, 0.86, -13.025], [-4.084, 3.563, -12.999], [-1.496, 0.754, -12.998], [-1.529, 3.336, -12.341], [-4.151, 0.856, -12.142], [-6.63, -1.815, -12.108], [-4.699, 2.557, -10.359], [-6.181, -0.142, -10.334], [-7.708, -2.632, -10.284], [-3.156, 0.062, -10.285], [-1.551, 2.806, -10.273], [-6.23, 1.689, -9.684], [-4.639, -0.994, -9.679], [-1.55, 4.61, -9.656], [-3.093, 1.845, -9.633], [-0.018, 1.836, -9.626], [-6.216, 1.762, -7.795], [-4.651, -0.928, -7.793], [-1.553, 4.514, -7.786], [-3.099, 1.809, -7.771], [-0.011, 1.806, -7.765], [-3.113, 0.004, -7.17], [-7.756, -2.689, -7.169], [-6.203, -0.018, -7.166], [-4.669, 2.673, -7.164], [-1.554, 2.715, -7.156], [-6.207, -0.006, -5.281], [-3.11, 0.0, -5.284], [-4.664, 2.684, -5.28], [0.004, -0.0, -5.283], [-1.554, 2.697, -5.275], [0.0, 1.793, -4.673], [-4.658, -0.902, -4.671], [-6.213, 1.788, -4.67], [-1.553, 4.489, -4.671], [-3.107, 1.794, -4.672], [0.0, 1.793, -2.781], [-4.659, -0.897, -2.781], [-6.212, 1.793, -2.781], [-1.553, 4.483, -2.781], [-3.106, 1.793, -2.781], [-6.212, 0.0, -2.193], [-3.106, 0.0, -2.193], [-4.659, 2.69, -2.193], [0.0, 0.0, -2.193], [-1.553, 2.69, -2.193], [-6.212, 0.0, -0.294], [-3.106, 0.0, -0.294], [-4.659, 2.69, -0.294], [0.0, 0.0, -0.294], [-1.553, 2.69, -0.294], [0.0, 1.793, 0.294], [-4.659, -0.897, 0.294], [-6.212, 1.793, 0.294], [-1.553, 4.483, 0.294], [-3.106, 1.793, 0.294], [0.0, 1.793, 2.193], [-4.659, -0.897, 2.193], [-6.212, 1.793, 2.193], [-1.553, 4.483, 2.193], [-3.106, 1.793, 2.193], [-6.212, 0.0, 2.781], [-3.106, 0.0, 2.781], [-4.659, 2.69, 2.781], [0.0, 0.0, 2.781], [-1.553, 2.69, 2.781], [-6.213, -0.0, 4.688], [-3.105, 0.0, 4.686], [-4.658, 2.69, 4.688], [-0.001, 0.0, 4.686], [-1.554, 2.691, 4.687], [-0.002, 1.792, 5.265], [-4.658, -0.895, 5.263], [-6.213, 1.794, 5.263], [-1.553, 4.485, 5.266], [-3.105, 1.792, 5.265], [-4.658, -0.893, 7.174], [-6.212, 1.797, 7.173], [-3.102, 1.792, 7.178], [-0.004, 1.792, 7.177], [-1.553, 4.488, 7.179], [-6.215, 0.002, 7.736], [-4.656, 2.691, 7.736], [-1.552, 2.697, 7.746], [0.001, 5.379, 7.752], [-3.107, -0.0, 7.753], [-6.225, -0.006, 9.645], [-4.647, 2.686, 9.646], [-1.554, 2.702, 9.666], [-7.754, 2.684, 9.68], [-3.115, -0.005, 9.682], [-3.102, 1.796, 10.242], [-0.007, 1.795, 10.243], [-6.188, 1.77, 10.243], [-4.683, -0.918, 10.246], [-1.552, 4.478, 10.292], [-5.536, 1.549, 12.757], [-5.378, -1.068, 12.762], [-0.257, 1.645, 12.769], [-2.896, 1.686, 12.769], [-2.834, 4.219, 12.814], [-0.331, 4.264, 12.81], [-6.747, 2.971, 14.848], [-4.147, 0.285, 14.857], [-1.569, 2.906, 14.9], [-1.562, 0.231, 15.598], [-4.161, 2.967, 15.596], [-6.74, 0.269, 15.596], [-2.864, 4.294, 17.15], [-0.269, 1.601, 17.134], [-5.45, 1.61, 17.136], [-2.862, 1.603, 17.862], [-0.27, 4.3, 17.861], [-5.451, -1.085, 17.863], [-1.566, 2.95, 19.931], [-6.743, 2.954, 19.946], [-4.15, 0.255, 19.934], [-4.156, 2.944, 19.945], [-1.559, 0.266, 19.942], [-6.743, 0.266, 19.936]]}, "structure_relaxed_in_r2scan": {"lattice_angstrom": [[0.0, 5.38, 0.0], [-7.765, -2.69, 0.0], [-2.638, -0.588, 37.363]], "species": ["Hf", "Hf", "Hf", "Si", "Si", "Si", "Si", "Si", "Si", "Hf", "Hf", "Hf", "N", "N", "N", "N", "N", "Al", "Al", "Al", "Al", "Al", "N", "N", "N", "N", "N", "Al", "Al", "Al", "Al", "Al", "N", "N", "N", "N", "N", "Al", "Al", "Al", "Al", "Al", "N", "N", "N", "N", "N", "Al", "Al", "Al", "Al", "Al", "N", "N", "N", "N", "N", "Al", "Al", "Al", "Al", "Al", "N", "N", "N", "N", "N", "Al", "Al", "Al", "Al", "Al", "N", "N", "N", "N", "N", "Al", "Al", "Al", "Al", "Al", "N", "N", "N", "N", "N", "Al", "Al", "Al", "Al", "Al", "N", "N", "N", "N", "N", "Al", "Al", "Al", "Al", "Al", "Si", "Si", "Si", "Si", "Si", "Si", "Hf", "Hf", "Hf", "Si", "Si", "Si", "Si", "Si", "Si", "Hf", "Hf", "Hf", "Si", "Si", "Si", "Si", "Si", "Si"], "cartesian_positions_angstrom": [[-0.216, 4.868, -15.273], [-2.81, 2.153, -15.282], [-5.398, -0.487, -15.262], [-0.22, 2.135, -14.522], [-2.816, -0.528, -14.519], [-5.402, 2.225, -14.486], [-6.727, 0.864, -13.017], [-4.094, 3.52, -12.995], [-1.507, 0.755, -13.001], [-1.54, 3.323, -12.348], [-4.154, 0.83, -12.135], [-6.64, -1.809, -12.111], [-4.7, 2.566, -10.312], [-6.179, -0.135, -10.294], [-7.707, -2.633, -10.25], [-3.16, 0.057, -10.26], [-1.547, 2.807, -10.244], [-6.228, 1.692, -9.682], [-4.644, -0.994, -9.675], [-1.548, 4.607, -9.66], [-3.088, 1.847, -9.64], [-0.019, 1.837, -9.624], [-6.216, 1.762, -7.77], [-4.65, -0.926, -7.768], [-1.553, 4.514, -7.766], [-3.097, 1.808, -7.754], [-0.011, 1.807, -7.742], [-3.112, 0.005, -7.174], [-7.756, -2.688, -7.173], [-6.202, -0.018, -7.167], [-4.667, 2.672, -7.168], [-1.554, 2.717, -7.16], [-6.207, -0.006, -5.27], [-3.108, 0.002, -5.274], [-4.662, 2.684, -5.271], [0.003, 0.0, -5.273], [-1.554, 2.698, -5.266], [0.0, 1.794, -4.68], [-4.657, -0.901, -4.678], [-6.213, 1.788, -4.678], [-1.553, 4.489, -4.677], [-3.106, 1.794, -4.678], [0.0, 1.793, -2.781], [-4.659, -0.897, -2.781], [-6.212, 1.793, -2.781], [-1.553, 4.483, -2.781], [-3.106, 1.793, -2.781], [-6.212, 0.0, -2.193], [-3.106, 0.0, -2.193], [-4.659, 2.69, -2.193], [0.0, 0.0, -2.193], [-1.553, 2.69, -2.193], [-6.212, 0.0, -0.294], [-3.106, 0.0, -0.294], [-4.659, 2.69, -0.294], [0.0, 0.0, -0.294], [-1.553, 2.69, -0.294], [0.0, 1.793, 0.294], [-4.659, -0.897, 0.294], [-6.212, 1.793, 0.294], [-1.553, 4.483, 0.294], [-3.106, 1.793, 0.294], [0.0, 1.793, 2.193], [-4.659, -0.897, 2.193], [-6.212, 1.793, 2.193], [-1.553, 4.483, 2.193], [-3.106, 1.793, 2.193], [-6.212, 0.0, 2.781], [-3.106, 0.0, 2.781], [-4.659, 2.69, 2.781], [0.0, 0.0, 2.781], [-1.553, 2.69, 2.781], [-6.213, 0.0, 4.679], [-3.106, 0.0, 4.677], [-4.659, 2.69, 4.679], [-0.001, 0.001, 4.677], [-1.554, 2.691, 4.679], [-0.002, 1.792, 5.272], [-4.659, -0.895, 5.271], [-6.214, 1.795, 5.27], [-1.554, 4.485, 5.274], [-3.105, 1.792, 5.272], [-4.66, -0.894, 7.168], [-6.213, 1.797, 7.167], [-3.104, 1.791, 7.17], [-0.004, 1.791, 7.17], [-1.554, 4.486, 7.173], [-6.217, 0.002, 7.754], [-4.657, 2.691, 7.754], [-1.554, 2.695, 7.764], [-0.001, 5.378, 7.771], [-3.108, -0.002, 7.77], [-6.226, -0.004, 9.646], [-4.649, 2.686, 9.646], [-1.555, 2.696, 9.66], [-7.758, 2.683, 9.679], [-3.116, -0.007, 9.678], [-3.101, 1.792, 10.261], [-0.01, 1.793, 10.262], [-6.189, 1.774, 10.272], [-4.685, -0.916, 10.27], [-1.554, 4.468, 10.322], [-5.483, 1.602, 12.755], [-5.406, -1.1, 12.75], [-0.251, 1.62, 12.767], [-2.866, 1.615, 12.764], [-2.828, 4.236, 12.787], [-0.274, 4.209, 12.791], [-6.741, 2.943, 14.867], [-4.142, 0.256, 14.858], [-1.562, 2.918, 14.884], [-1.56, 0.231, 15.598], [-4.154, 2.948, 15.592], [-6.732, 0.252, 15.592], [-2.857, 4.286, 17.144], [-0.262, 1.591, 17.137], [-5.442, 1.592, 17.138], [-2.853, 1.594, 17.91], [-0.266, 4.285, 17.92], [-5.441, -1.101, 17.916], [-1.565, 2.942, 19.995], [-6.74, 2.947, 19.995], [-4.15, 0.25, 19.989], [-4.157, 2.922, 20.01], [-1.563, 0.247, 20.014], [-6.741, 0.249, 20.009]]}}], "run_times": ["structure search with the learned potential PET-MAD (126 atoms): 877 s on 16 vCPUs (AMD EPYC).", "r²SCAN relaxation in our DFT code (126 atoms): 192 s on 16 vCPUs (AMD EPYC).", "r²SCAN single point in our DFT code (126 atoms): 277 s on 16 vCPUs (AMD EPYC)."]}